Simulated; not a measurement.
{"formula": "NaAs", "space_group": "P2_12_12_1", "property": "refractive index and optical absorption", "method": {"name": "r²SCAN by independent particles, moved to HSE06's gap, without excitons, local fields, phonons or spin–orbit coupling", "program": "dft", "known_error": "In our tests on 54 crystals with direct gaps over 1.2 eV, it missed the refractive index measured below the gap by 3% on average, while Abbe numbers were about a quarter too high, and absorption near the edge was often only half the measured."}, "notes": ["The onsets share the error of HSE06's gap. In our tests on 150 semiconductors to which it gave 1 to 4 eV, HSE06 missed the measured gap by 0.3 eV on average, and was up to about 1 eV too narrow in ionic ones."], "structure": {"cell": {"a": 5.906, "b": 6.24, "c": 10.468}, "sites": [["Na", "4a", 0.1133, 0.1003, 0.4225], ["Na", "4a", 0.1534, 0.3386, 0.7937], ["As", "4a", 0.1153, 0.5379, 0.5392], ["As", "4a", 0.1536, 0.1699, 0.1268]], "relaxed_in": "r²SCAN", "starting_structure": "a calculated one from the Materials Project"}, "values": {"refractive_index_at_long_wavelengths": 2.93, "electronic_permittivity": 8.6, "refractive_index_at_589_nm": 3.56, "refractive_index_at_589_nm_by_polarisation": {"along a": 3.71, "along b": 3.36, "along c": 3.61}, "birefringence_at_long_wavelengths": 0.37, "birefringence_at_589_nm": 0.351, "abbe_number": null, "onset_of_direct_absorption_at_1_per_μm_eV": 1.23, "onset_above_band_gap_eV": 0.09, "onset_of_direct_absorption_at_10_per_μm_eV": 1.93, "direct_absorption_at_589_nm_per_μm": 16, "efficiency_of_an_ideal_solar_cell_0.5_μm_thick_by_direct_absorption_percent": 29.5}, "ground_state": {"method": "r²SCAN", "program": "dft", "energy_above_hull_meV_per_atom": 0, "magnetic_order": "none"}, "notes_on_the_results": {"notes": ["Every transition is moved up by 0.28 eV, which makes the least direct gap 1.21 eV, as in HSE06. The band gap in HSE06 is 1.14 eV, and without phonons nothing is absorbed between the two.", "The transition across r²SCAN's least direct gap, at Γ, is allowed: its Kane energy 2|p|²/m is 1.01 eV, as a mean over polarisations (3.0 along a, 0.00 along b and 0.00 along c).", "Some polarisation reaches 1 per μm at 1.21 eV, and at 1.64 eV all of them do, a spread of 0.43 eV. By axis, it is first reached at 1.21 eV along a, 1.64 eV along b and 1.36 eV along c.", "Up to 8 eV, the mean ε₂, smoothed by 0.1 eV, has peaks of 12 at 3.5 eV and 9.1 at 5.8 eV.", "Light of 589 nm lies above the direct gap, so the index there is the real part of a complex one, which we haven't tested and which can change fast with the wavelength. The mean index doesn't rise from 656 nm to 486, where it is 3.63 and 3.33, so it has no Abbe number.", "Sunlight (AM1.5G) offers 42.7 mA/cm² above the band gap of 1.14 eV, of which a film 500 nm thick on a mirror, with no reflection at its front, absorbs 37.8 by direct transitions. With only the radiative loss of a perfect absorber with that gap, a film's efficiency would be 29.5%.", "The remaining notes are on the crystal's structure and ground state.", "At its size, the gap in r²SCAN is typically 20 to 40% too narrow, by our tests, and can be under half the real one."]}, "run_times": {"this_property": ["HSE06 single point with band energies (16 atoms, 75 k-points, bands at 4 k-points): 36 s on 32 vCPUs (AMD EPYC).", "r²SCAN single point with independent-particle optics (16 atoms, 90 k-points, 45-point k-mesh for the optics, 167 bands, k·p interpolation between the k-points): 2.2 min on 4 vCPUs (AMD EPYC).", "r²SCAN single point with independent-particle optics (16 atoms, 90 k-points, 1 k-point for the optics, 24 empty bands): 62 s on 4 vCPUs (AMD EPYC).", "Together these used 32 vCPU-minutes."]}}